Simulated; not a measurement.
{"formula": "Ba2VH6", "space_group": "Fm-3m", "property": "electric field gradients and quadrupole couplings", "method": {"name": "r²SCAN", "program": "dft", "known_error": "In our tests on 74 crystals, none a known magnet or with a U, 83 quadrupole couplings lay typically 10% from the measured ones, but small ones can be far off, and in four salts with nearly degenerate d orbitals Fe's Mössbauer splittings were mostly 1.6 to 3 times too large."}, "notes": ["The gradients are for atoms at rest. Vzz is the tensor's principal value of largest size. A coupling is the size of eQVzz/h, for the isotope's tabulated quadrupole moment Q (Stone, IAEA, INDC(NDS)-0833, 2021).", "The gradients are those of the magnetic state, whose order, uneven filling of the orbitals or slight distortion can give a site a gradient or an asymmetry that the structure's symmetry forbids. Where it makes a site's atoms differ, the largest is given. An NQR line leaves out the hyperfine field of that order, which would split it.", "Our tests had no ²H.", "The remaining notes are on the crystal's structure and ground state.", "r²SCAN can choose the wrong magnetic order, or give one to a crystal that really has none."], "caution": "The crystal's structure or ground state is in some doubt; see the notes after the results.", "structure": {"cell": {"a": 8.101}, "sites": [["Ba", "8c", 0.25, 0.25, 0.25], ["V", "4a", 0, 0, 0], ["H", "24e", 0.2277, 0, 0]], "relaxed_in": "r²SCAN", "starting_structure": "a calculated one, made by putting other elements into a structure from the Materials Project or the Crystallography Open Database and relaxing it with the learned potential PET-OMat"}, "values": {"sites": {"Ba": {"Vzz_1e21_V_per_m2": 0.122, "asymmetry": 0.0, "isotope": "137Ba", "quadrupole_coupling_size_MHz": 0.697, "highest_NQR_line_MHz": 0.349}, "V": {"Vzz_1e21_V_per_m2": -0.03, "asymmetry": 0.0, "isotope": "51V", "quadrupole_coupling_size_MHz": 0.037, "highest_NQR_line_MHz": 0.008}, "H": {"Vzz_1e21_V_per_m2": 0.42, "asymmetry": 0.0, "Vzz_axis": "along ⟨100⟩ (towards a neighbouring V)", "isotope": "2H", "quadrupole_coupling_size_MHz": 0.029, "highest_NQR_line_MHz": 0.022}}}, "ground_state": {"method": "r²SCAN", "program": "dft", "energy_above_hull_meV_per_atom": 0, "magnetic_order": "antiferromagnetic"}, "notes_on_the_results": {"notes": ["Among the atoms of H, Vzz lies along 3 different directions.", "The remaining notes are on the crystal's structure and ground state.", "Without a U, the gap in r²SCAN of a compound with moments on an open d shell can be several times too narrow."]}, "run_times": {"this_property": ["r²SCAN single point with electric field gradients (18 atoms, 216 k-points, spin-polarised): 10 s on 16 vCPUs (Intel Xeon)."]}}